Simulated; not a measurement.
{"formula": "Rb2Al2Si3O10", "space_group": "Fdd2", "property": "dielectric response", "method": {"name": "r²SCAN perturbation theory, at 0 K", "program": "dft", "known_error": "In our tests against measurements, in r²SCAN, electronic permittivities of main-group and closed-shell compounds were typically 4% too high (65 crystals), and static ones under 20 were 4% off (85, mostly measured at room temperature)."}, "notes": ["The indices and the reflectance, at normal incidence, hold well below the gap and above the vibrations, and the polarisability is by Clausius and Mossotti's relation. A single permittivity is a mean over directions, and the single index and the reflectance follow from the mean electronic permittivity. The principal indices are listed lowest first, and the birefringence is their spread.", "Tensors have x along a and y in the plane of a and b, and a Born tensor is that of the atom at its site's listed position, with a row for each direction of the field. An element's sites are numbered in the structure's order.", "The listed frequencies are harmonic, at Γ and transverse, with each degenerate set given once. Stability away from Γ wasn't calculated.", "The static permittivity is for a cell that keeps its shape, so it leaves out any part from a piezoelectric strain.", "The remaining notes are on the crystal's structure and ground state.", "The gap in r²SCAN is typically 20 to 30% too narrow, by our tests."], "values": {"static_permittivity": 7.95, "electronic_permittivity": 2.31, "ionic_permittivity": 5.64, "refractive_index": 1.52, "principal_refractive_indices": [1.514, 1.519, 1.53], "birefringence": 0.016, "reflectance_below_the_gap": 0.043, "electronic_polarisability_Å3_per_formula_unit": 19.0, "static_permittivity_tensor": [[9.83, 0, 0], [0, 6.81, 0], [0, 0, 7.21]], "electronic_permittivity_tensor": [[2.29, 0, 0], [0, 2.31, 0], [0, 0, 2.34]], "born_charges_e": [{"site": "Rb", "mean": 1.24, "tensor": [[1.25, 0.01, 0], [0.01, 1.24, 0.02], [0, 0.02, 1.22]]}, {"site": "Al", "mean": 2.6, "tensor": [[2.45, 0.48, -0.04], [0.22, 2.73, 0.05], [0.12, 0.02, 2.63]]}, {"site": "Si1", "mean": 3.07, "tensor": [[2.81, -0.08, 0], [0.06, 2.76, 0], [0, 0, 3.64]]}, {"site": "Si2", "mean": 2.95, "tensor": [[3.01, -0.17, 0.01], [-0.45, 2.86, 0], [0.02, 0.14, 2.97]]}, {"site": "O1", "mean": -1.67, "tensor": [[-1.22, -0.33, 0.22], [-0.29, -1.68, 0.4], [0.23, 0.52, -2.11]]}, {"site": "O2", "mean": -1.66, "tensor": [[-1.96, -0.26, 0.43], [-0.17, -1.42, 0.22], [0.51, 0.25, -1.58]]}, {"site": "O3", "mean": -1.67, "tensor": [[-1.89, -0.5, -0.08], [-0.49, -1.87, -0.06], [-0.06, -0.04, -1.24]]}, {"site": "O4", "mean": -1.7, "tensor": [[-1.67, 0.26, -0.63], [0.33, -1.17, 0.22], [-0.7, 0.17, -2.27]]}, {"site": "O5", "mean": -1.63, "tensor": [[-1.39, 0.06, 0.15], [0.18, -2.07, -0.4], [0.17, -0.46, -1.43]]}], "infrared_active_frequencies_cm-1": [37, 38, 44, 61, 65, 67, 75, 77, 86, 92, 120, 122, 126, 128, 131, 141, 155, 180, 201, 202, 210, 243, 256, 265, 271, 273, 294, 295, 298, 324, 330, 336, 353, 368, 371, 395, 407, 412, 420, 433, 444, 447, 458, 490, 532, 569, 605, 606, 617, 641, 667, 679, 687, 713, 716, 737, 738, 750, 767, 945, 946, 954, 970, 973, 987, 1002, 1018, 1023, 1034, 1045, 1048, 1060, 1101, 1106], "permittivity_that_each_adds": [0.57, 1.66, 0.32, 0.38, 0.45, 0.07, 0.01, 0.24, 0.2, 0.25, 0.05, 0.01, 0.0, 0.03, 0.01, 0.01, 0.0, 0.0, 0.0, 0.0, 0.0, 0.02, 0.01, 0.01, 0.0, 0.06, 0.0, 0.04, 0.0, 0.05, 0.0, 0.0, 0.02, 0.04, 0.09, 0.0, 0.06, 0.17, 0.01, 0.01, 0.01, 0.0, 0.0, 0.04, 0.0, 0.02, 0.0, 0.01, 0.1, 0.05, 0.02, 0.03, 0.03, 0.0, 0.0, 0.02, 0.01, 0.01, 0.0, 0.06, 0.04, 0.03, 0.03, 0.05, 0.02, 0.08, 0.01, 0.0, 0.02, 0.05, 0.0, 0.01, 0.02, 0.0], "other_optical_frequencies_cm-1": [39, 67, 70, 90, 103, 140, 189, 255, 297, 320, 337, 376, 407, 424, 486, 535, 597, 643, 727, 761, 961, 1004, 1015, 1057, 1087], "highest_polar_longitudinal_frequency_cm-1": 1135}, "structure": {"cell": {"a": 17.266, "b": 18.605, "c": 6.522}, "sites": [["Rb", "16b", 0.0464, 0.187, 0], ["Al", "16b", 0.04, 0.0933, 0.4887], ["Si", "8a", 0, 0, 0.8714], ["Si", "16b", 0.1022, 0.4668, 0.7471], ["O", "16b", 0.0452, 0.0595, 0.7384], ["O", "16b", 0.0548, 0.4175, 0.9058], ["O", "16b", 0.0599, 0.1861, 0.4813], ["O", "16b", 0.0633, 0.459, 0.5171], ["O", "16b", 0.1033, 0.0501, 0.317]], "relaxed_in": "r²SCAN", "starting_structure": "a calculated one from the Materials Project"}, "ground_state": {"method": "r²SCAN", "program": "dft", "energy_above_hull_meV_per_atom": 14, "magnetic_order": "none"}, "notes_on_the_results": {"notes": ["Of the 5.64 that the ions add to the mean permittivity, 1.66 comes from the vibration at 38 cm⁻¹ (kinetic energy 72% Rb and 18% O) and 0.57 from that at 37 cm⁻¹ (93% Rb). The polar vibrations' mean frequency, weighted by what each adds and taken over inverse squares, is 52 cm⁻¹.", "The lowest optical vibration's kinetic energy is 93% Rb, and the highest one's 65% O and 35% Si."]}, "run_times": {"this_property": ["r²SCAN DFPT Γ-point phonons, permittivity and Born charges with their ground state (34 atoms, 24 k-points, further k-points of its own for the field's response): 1.8 min on 16 vCPUs (Intel Xeon)."]}}